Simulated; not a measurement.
{"formula": "Te", "space_group": "P3_121", "property": "the band gap in the modified Becke–Johnson potential, a semilocal stand-in for a hybrid", "method": {"name": "the mBJ potential, starting from the crystal as relaxed in r²SCAN+rVV10", "program": "VASP 6.6.1", "run_in": "mBJ", "in_general": "Tran and Blaha's potential (2009) is made for gaps. It is self-consistent on the ground state's structure and magnetic order, without spin–orbit coupling. In our tests against measured gaps, it erred by 0.2 eV without bias for 29 common s–p semiconductors, where r²SCAN was 0.55 too low. mBJ averaged 0.7 too low for wide-gap insulators, 0.4 for empty d shells and 1.3 for copper(I). Open d shells can be far off. VASP gives the potential and its levels, and our own scripts find the band edges.", "caveats": ["The authors of mBJ fitted its two parameters to the measured band gaps of 23 solids, and this crystal may have been among them."]}, "values": {"band_gap_in_mBJ_in_eV": 0.37, "excess_of_the_least_direct_gap_over_the_band_gap_in_mBJ_in_eV": 0.02}, "structure": {"cell": {"a": 4.466, "c": 5.949}, "sites": [["Te", "3a", 0.2649, 0, "1/3"]], "relaxed_in": "r²SCAN+rVV10", "starting_structure": "a measured one from the Crystallography Open Database"}, "notes_on_the_results": {"notes": ["Band gap in mBJ, by VASP, on the structure that r²SCAN+rVV10 gave: 0.37 eV, indirect, from a point near k = (0.33, 0.33, 0.47) to H. At their nearest, the two edges' k-points lie 0.03 Å⁻¹ apart. The least direct gap is 0.39 eV, at a point near k = (0.33, 0.33, 0.49). Here k is in the reciprocal axes of the conventional cell.", "The potential's strength c, which follows from the cell's mean of |∇ρ|/ρ, is 1.20. Becke and Johnson's own potential has c = 1.", "Band gap in r²SCAN+rVV10 itself, by our DFT code in the ground state: 0.31 eV, indirect, from a point near k = (0.33, 0.33, 0.47) to H."]}, "run_times": {"this_calculation": ["VASP, mBJ ground state and band-edge search (3 atoms, 240 k-points): 32 s on 16 vCPUs (AMD EPYC)."]}}